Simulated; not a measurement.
{"formula": "Sn4O(PO4)2", "space_group": "P-1", "property": "Mössbauer parameters", "of": {"nucleus": "119Sn"}, "method": {"name": "r²SCAN", "program": "dft", "known_error": "In our tests its isomer shifts missed 27 measured ones by 0.12 mm/s on average, and its splittings were typically a quarter off, and too large for tin(II)."}, "notes": ["The parameters are for atoms at rest. Velocities are for the γ ray of 23.87 keV. The splitting has the sign of eQVzz, for the excited level's tabulated quadrupole moment Q of −132 mb (Stone, IAEA, INDC(NDS)-0833, 2021). A site's number counts its element's sites in the structure's order.", "The isomer shift is against CaSnO₃ or SnO₂, from the density at the nucleus by a straight line that is fitted to the measured shifts of 27 sites. How well it ranks similar crystals hasn't been tested.", "Spin–orbit coupling is left out, which can move the gradients at and beside Sn. In our tests it moved some heavy elements' by next to nothing, and Bi's in Bi₂Se₃ by over half.", "Where the asymmetry is near 1, the signs and Vzz's axis say little.", "The remaining notes are on the crystal's structure and ground state.", "The gap in r²SCAN is typically 20 to 30% too narrow, by our tests."], "caution": "The crystal's structure or ground state is in some doubt; see the notes after the results.", "structure": {"cell": {"a": 7.177, "b": 7.974, "c": 10.858, "alpha": 69.86, "beta": 77.05, "gamma": 68.49}, "sites": [["Sn", "2i", 0.0263, 0.2379, 0.4512], ["Sn", "2i", 0.1269, 0.0688, 0.0988], ["Sn", "2i", 0.2252, 0.4585, 0.8251], ["Sn", "2i", 0.4571, 0.7832, 0.5948], ["P", "2i", 0.1984, 0.5934, 0.2855], ["P", "2i", 0.4231, 0.0271, 0.8042], ["O", "2i", 0.0625, 0.4779, 0.2849], ["O", "2i", 0.1354, 0.7836, 0.1842], ["O", "2i", 0.1733, 0.6012, 0.4284], ["O", "2i", 0.2105, 0.6875, 0.6554], ["O", "2i", 0.3428, 0.9777, 0.951], ["O", "2i", 0.3463, 0.9292, 0.7361], ["O", "2i", 0.3437, 0.0433, 0.2119], ["O", "2i", 0.3506, 0.2421, 0.7372], ["O", "2i", 0.4212, 0.4797, 0.2543]], "relaxed_in": "r²SCAN", "starting_structure": "a calculated one from the Alexandria database"}, "values": {"sites": {"Sn1": {"isomer_shift_mm_per_s": 2.81, "quadrupole_splitting_mm_per_s": 2.37, "Vzz_1e21_V_per_m2": -28.3, "asymmetry": 0.26, "Vzz_axis": "at 36° to its shortest bond (to O)"}, "Sn2": {"isomer_shift_mm_per_s": 3.04, "quadrupole_splitting_mm_per_s": 1.96, "Vzz_1e21_V_per_m2": -23.6, "asymmetry": 0.15, "Vzz_axis": "at 52° to its shortest bond (to O)"}, "Sn3": {"isomer_shift_mm_per_s": 3.11, "quadrupole_splitting_mm_per_s": -2.73, "Vzz_1e21_V_per_m2": 29.9, "asymmetry": 0.81, "Vzz_axis": "along a"}, "Sn4": {"isomer_shift_mm_per_s": 2.91, "quadrupole_splitting_mm_per_s": 2.25, "Vzz_1e21_V_per_m2": -26.6, "asymmetry": 0.36, "Vzz_axis": "at 39° to its shortest bond (to O)"}}, "mean_isomer_shift_mm_per_s": 2.97}, "ground_state": {"method": "r²SCAN", "program": "dft", "energy_above_hull_meV_per_atom": 41, "magnetic_order": "none"}, "notes_on_the_results": {"notes": ["By Löwdin's projections, Sn1's valence shell holds 1.62 s and 1.44 p electrons, of which the p orbital along the axis of Vzz holds 0.67 electrons, and the two across it 0.38 each on average; Sn3's valence shell holds 1.70 s and 1.33 p electrons, of which the p orbital along the axis of Vzz holds 0.29 electrons, and the two across it 0.52 each on average; Sn4's valence shell holds 1.64 s and 1.41 p electrons, of which the p orbital along the axis of Vzz holds 0.66 electrons, and the two across it 0.38 each on average. These counts move charge from anions to cations, so they compare only between sites with like neighbours, and to about 0.03 electron. In our tests such counts followed large changes of a gradient, but not always those of about 10%. In a few test crystals an s electron was worth about +3.6 mm/s of shift, and a p electron −0.4.", "The remaining notes are on the crystal's structure and ground state.", "Started from a learned potential's guess instead, DFT relaxes the crystal into another form, with space group P-1 and 17.61 Å³ per atom, which is 4 meV per atom lower.", "Another structure of this formula, one from the Materials Project in space group P2_1/c, lies 38 meV per atom below the crystal."]}, "run_times": {"this_property": ["r²SCAN single point with electric field gradients (30 atoms, 90 k-points): 36 s on 16 vCPUs (Intel Xeon).", "r²SCAN single point (30 atoms, 90 k-points): 46 s on 16 vCPUs (Intel Xeon).", "Together these used 22 vCPU-minutes."]}}